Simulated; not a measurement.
{"formula": "Ca2Bi2Se5", "space_group": "P-3m1", "property": "electronic permittivity and Born charges", "method": {"name": "HSE06 perturbation theory, with the ions held, on the structure from r²SCAN+rVV10", "program": "dft", "known_error": "In our tests of HSE06 on 19 crystals without moments, the electronic permittivity was typically 2% from the measured one, and at worst 35% too low."}, "notes": ["The indices and the reflectance, at normal incidence, hold well below the gap and above the vibrations, and the polarisability is by Clausius and Mossotti's relation. A single permittivity is a mean over directions, and the single index and the reflectance follow from the mean electronic permittivity. The principal indices are listed lowest first, and the birefringence is their spread.", "Tensors have x along a and y in the plane of a and b, and a Born tensor is that of the atom at its site's listed position, with a row for each direction of the field. An element's sites are numbered in the structure's order.", "The structure's stability wasn't tested in HSE06.", "The remaining notes are on the crystal's structure and ground state.", "The ground state's two gaps alone don't show whether spin–orbit coupling has inverted the bands.", "Without spin–orbit coupling, the gap in r²SCAN+rVV10 of a compound of Pb, Bi or Po can be far wider than the real one, as it is in PbTe and Bi₂Te₃.", "With spin–orbit coupling a gap in r²SCAN+rVV10 is usually too narrow, unless the bands are inverted, so it needn't be nearer the real one than the gap without."], "caution": "Some of these results are doubtful; see the notes after them.", "values": {"electronic_permittivity": 8.92, "refractive_index": 2.99, "principal_refractive_indices": [2.635, 3.149, 3.149], "birefringence": 0.514, "reflectance_below_the_gap": 0.248, "electronic_polarisability_Å3_per_formula_unit": 43.2, "electronic_permittivity_tensor": [[9.92, 0, 0], [0, 9.92, 0], [0, 0, 6.94]], "born_charges_e": [{"site": "Ca", "mean": 2.57, "tensor": [[2.34, 0, 0], [0, 2.34, 0], [0, 0, 3.03]]}, {"site": "Bi", "mean": 4.55, "tensor": [[5.84, 0, 0], [0, 5.84, 0], [0, 0, 1.96]]}, {"site": "Se1", "mean": -2.65, "tensor": [[-2.41, 0, 0], [0, -2.41, 0], [0, 0, -3.13]]}, {"site": "Se2", "mean": -2.48, "tensor": [[-3.41, 0, 0], [0, -3.41, 0], [0, 0, -0.62]]}, {"site": "Se3", "mean": -3.32, "tensor": [[-3.57, 0, 0], [0, -3.57, 0], [0, 0, -2.8]]}]}, "structure": {"cell": {"a": 4.163, "c": 16.638}, "sites": [["Ca", "2d", "1/3", "2/3", 0.1027], ["Bi", "2c", 0, 0, 0.3227], ["Se", "1a", 0, 0, 0], ["Se", "2d", "1/3", "2/3", 0.4147], ["Se", "2d", "1/3", "2/3", 0.7955]], "relaxed_in": "r²SCAN+rVV10", "starting_structure": "a calculated one, made by putting other elements into a structure from the Materials Project or the Crystallography Open Database and relaxing it with the learned potential PET-OMat"}, "ground_state": {"method": "r²SCAN+rVV10", "program": "dft", "energy_above_hull_meV_per_atom": 15, "magnetic_order": "none"}, "notes_on_the_results": {"notes": ["Those differ slightly, which adds to the error of any difference between the runs, and can by itself fail a check.", "The field's k-mesh was a little too coarse. So HSE06's response is corrected by two thirds of the change that r²SCAN shows from that mesh to a converged one, since HSE06's electronic permittivity changed by about that share in our tests. Uncorrected, the mean electronic permittivity is 8.74.", "Where the gap without exact exchange is narrow or closed, as it is here, HSE06's electronic permittivity can be far off. In our test on PbS, as HSE06 relaxed it, it was 24% too low.", "Spin–orbit coupling more than halves the gap in r²SCAN+rVV10, so these values, which leave it out, may be far off."]}, "run_times": {"this_property": ["HSE06 single point (9 atoms, 36 k-points): 12 s on 16 vCPUs (AMD EPYC).", "HSE06 DFPT permittivity and Born charges with their ground state (9 atoms, 36 k-points): 2.7 min on 32 vCPUs (AMD EPYC).", "r²SCAN DFPT permittivity and Born charges with their ground state (9 atoms, 36 k-points): 98 s on 4 vCPUs (AMD EPYC).", "r²SCAN DFPT permittivity and Born charges with their ground state (9 atoms, 144 k-points, further k-points of its own for the field's response): 68 s on 4 vCPUs (Intel Xeon 6975P-C).", "Together these used 1.7 vCPU-hours."]}}